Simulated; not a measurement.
{"formula": "BaCeAgSe3", "space_group": "Cmcm", "property": "band gap", "method": {"name": "HSE06, without phonons or spin–orbit coupling", "program": "dft", "known_error": "We have no test on such magnets, and in our tests on 44 magnetic insulators of 3d metals HSE06 missed the measured gap by 0.7 eV on average."}, "notes": ["The least direct gap is taken within one spin.", "Coordinates of k are in the reciprocal axes of the conventional cell.", "The remaining notes are on the crystal's structure and ground state.", "r²SCAN leaves the 4f electron of trivalent Ce at the Fermi level, which can make an insulator a metal. A partly filled 4f shell has several states in r²SCAN, and a calculation can end in one that is up to 0.1 eV per atom above the lowest.", "r²SCAN+rVV10 can choose the wrong magnetic order, or give one to a crystal that really has none."], "caution": "The crystal's structure or ground state is in some doubt; see the notes after the results.", "structure": {"cell": {"a": 4.354, "b": 14.14, "c": 10.981}, "sites": [["Ag", "4c", 0, 0.4711, 0.25], ["Ba", "4c", 0, 0.7498, 0.25], ["Ce", "4a", 0, 0, 0], ["Se", "4c", 0, 0.0806, 0.25], ["Se", "8f", 0, 0.3601, 0.058]], "relaxed_in": "r²SCAN+rVV10", "starting_structure": "a calculated one from the Open Quantum Materials Database"}, "values": {"band_gap_eV": 2.22, "gap_type": "between opposite spins", "valence_top_at": "Γ", "conduction_bottom_at": "zone-boundary point k = (0, 1, 0)", "least_direct_gap_eV": 2.52, "least_direct_gap_at": "zone-boundary point k = (0, 1, 0)"}, "ground_state": {"method": "r²SCAN+rVV10", "program": "dft", "energy_above_hull_meV_per_atom": 0, "band_gap_eV": 0.75, "magnetic_order": "ferromagnetic", "kind_of_order_is_decided_in_this_method": false}, "notes_on_the_results": {"notes": ["The valence top is in the minority spin, and the conduction bottom in the other.", "The remaining notes are on the crystal's structure and ground state.", "The magnetic order is undecided, since the lowest states are too close to rank with confidence.", "The gap depends on the order: in r²SCAN+rVV10 and on the same k-points, another state, with opposed spins and no net moment, has a gap that is 0.07 eV wider."]}, "run_times": {"this_property": ["HSE06 single point with band energies (12 atoms, 24 k-points, bands at 5 k-points, spin-polarised): 14 min on 16 vCPUs (Intel Xeon)."]}}